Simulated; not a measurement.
{"formula": "BaAg2TiS4", "space_group": "I222", "property": "large polarons", "method": {"name": "r²SCAN, by Fröhlich's model and Feynman's solution of it, from the band masses, the Born charges and the vibrations at Γ", "program": "dft", "known_error": "In our tests on six simple semiconductors and halides, the electrons' coupling lay within 20% of the value that follows from measurements in five (listed by Devreese, arXiv:cond-mat/0004497) and was half of it in CuCl (whose measured phonon we took from memory), and holes, edges of d or f bands and compounds of Pb, Bi or Po weren't tested."}, "notes": ["Masses are in electron masses, at the polar phonons' energy from each band edge, and α is the Fröhlich coupling. The model leaves out short-range forces, which can trap a carrier whatever its α.", "Here k is in the reciprocal vectors of the cell that is given.", "The remaining notes are on the crystal's structure and ground state.", "r²SCAN puts Cu's and Ag's filled d levels too high, so such a compound's gap is typically 0.6 to 1.1 eV too narrow, and can close."], "caution": "Some of these results are doubtful; see the notes after them.", "structure": {"cell": {"a": 6.551, "b": 7.21, "c": 8.194}, "sites": [["Ag", "4i", 0, 0, 0.3199], ["Ba", "2b", 0.5, 0, 0], ["Ti", "2d", 0, 0.5, 0], ["S", "8k", 0.1892, 0.3102, 0.837]], "relaxed_in": "r²SCAN", "starting_structure": "a calculated one from the Alexandria database"}, "values": {"electron_frohlich_coupling": 2.07, "electron_polaron_binding_meV": 44, "electron_polaron_mass_m_e": 1.4, "hole_frohlich_coupling": 1.22, "hole_polaron_binding_meV": 26, "hole_polaron_mass_m_e": 0.45, "mean_longitudinal_polar_phonon_meV": 21}, "ground_state": {"method": "r²SCAN", "program": "dft", "energy_above_hull_meV_per_atom": 2, "magnetic_order": "none"}, "notes_on_the_results": {"notes": ["ε∞ is 7.19 and ε₀ is 15.1, and 1/ε∞ − 1/ε₀, as a mean over directions, is 0.0722. The longitudinal polar modes that screen most lie between 7 and 54 meV. One mean stands for them only roughly.", "Electrons, at the zone-boundary point k = (0, 0, 1): the conductivity mass is 0.78, and α uses ⟨√m⟩² = 1.0. Summed over the polar modes, α is 2.07, and with a mean phonon of 20 meV the length √(ħ/2mω) is 13.3 Å. The polaron is bound by 43.6 meV, and its mass is 1.4. With the band's anisotropy, the coupling is taken to add to the polaron's mass as α = 2.82 would in a round band. By direction and band, the masses run from about 0.31 to 2.9 or more, so one mass stands for them only roughly.", "Holes, at the zone-boundary point k = (0, 0, 1): the conductivity mass is 0.36, and α uses ⟨√m⟩² = 0.37. Summed over the polar modes, α is 1.22, and with a mean phonon of 21 meV the length √(ħ/2mω) is 22.1 Å. The polaron is bound by 25.7 meV, and its mass is 0.45.", "With so narrow a calculated gap, ε∞ and a light band's mass can be far off, and the polarons' values with them."]}, "run_times": {"this_property": ["r²SCAN DFPT Γ-point phonons, permittivity and Born charges with their ground state (8 atoms, 6×6×6 k-mesh, further k-points of its own for the field's response): 95 s on 16 vCPUs (AMD EPYC).", "r²SCAN single point with band energies (8 atoms, 5×5×5 k-mesh, bands at 56 k-points): 21 s on 4 vCPUs (AMD EPYC).", "Together these used 27 vCPU-minutes."]}}